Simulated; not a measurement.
{"formula": "C11H15FN2O5", "space_group": "C2", "property": "electric field gradients and quadrupole couplings", "method": {"name": "r²SCAN+rVV10", "program": "dft", "known_error": "In our tests on 74 crystals, 83 quadrupole couplings of various elements lay typically 10% from the measured ones, and within 25% four times in five, though small ones can be far off."}, "notes": ["The gradients are for atoms at rest. Vzz is the tensor's principal value of largest size. A coupling is the size of eQVzz/h, for the isotope's tabulated quadrupole moment Q (Stone, IAEA, INDC(NDS)-0833, 2021). A site's number counts its element's sites in the structure's order.", "Our tests had no ²H, and no ¹⁴N in a molecule. Where water or a CH₃, NH₃ or NH₄ group turns, a measured coupling is an average, and can be far smaller.", "The remaining notes are on the crystal's structure and ground state.", "In a crystal of molecules, the gap in r²SCAN+rVV10 was typically 35 to 45% narrower than by G₀W₀ in our tests."], "caution": "Some of these results are doubtful; see the notes after them.", "structure": {"cell": {"a": 20.695, "b": 5.5, "c": 13.211, "beta": 126.91}, "sites": [["C", "4c", 0.0446, 0, 0.3335], ["C", "4c", 0.0657, 0.1194, 0.2606], ["C", "4c", 0.0932, 0.5258, 0.664], ["C", "4c", 0.0993, 0.7459, 0.9927], ["C", "4c", 0.1247, 0.0341, 0.2557], ["C", "4c", 0.1396, 0.3424, 0.6454], ["C", "4c", 0.1521, 0.703, 0.3953], ["C", "4c", 0.1864, 0.6904, 0.1014], ["C", "4c", 0.2276, 0.7242, 0.3083], ["C", "4c", 0.2262, 0.5255, 0.0617], ["C", "4c", 0.2276, 0.4131, 0.7126], ["H", "4c", 0.0317, 0.4602, 0.6187], ["H", "4c", 0.058, 0.864, 0.6139], ["H", "4c", 0.0651, 0.5782, 0.9526], ["H", "4c", 0.0714, 0.8578, 0.025], ["H", "4c", 0.0884, 0.7382, 0.4694], ["H", "4c", 0.0974, 0.8448, 0.9193], ["H", "4c", 0.1111, 0.3253, 0.5441], ["H", "4c", 0.1219, 0.5508, 0.7651], ["H", "4c", 0.1414, 0.1271, 0.2021], ["H", "4c", 0.1365, 0.1648, 0.6786], ["H", "4c", 0.1947, 0.3512, 0.0318], ["H", "4c", 0.2107, 0.9931, 0.8592], ["H", "4c", 0.223, 0.6039, -0.0168], ["H", "4c", 0.2311, 0.5953, 0.6836], ["H", "4c", 0.2329, 0.1183, 0.6059], ["O", "4c", 0.0105, 0.0612, 0.6609], ["O", "4c", 0.0923, 0.7504, 0.6087], ["O", "4c", 0.1918, 0.5689, 0.2034], ["O", "4c", 0.1884, 0.5183, 0.4531], ["O", "4c", 0.2275, 0.9165, 0.1526], ["N", "4c", 0.0936, 0.8041, 0.4012], ["N", "4c", 0.1661, 0.8273, 0.3187], ["F", "4c", 0.0255, 0.3228, 0.199]], "relaxed_in": "r²SCAN+rVV10", "starting_structure": "a measured one from the Crystallography Open Database"}, "values": {"sites": {"C1": {"Vzz_1e21_V_per_m2": 2.88, "asymmetry": 0.8}, "C2": {"Vzz_1e21_V_per_m2": 4.44, "asymmetry": 0.3}, "C3": {"Vzz_1e21_V_per_m2": 3.94, "asymmetry": 0.18}, "C4": {"Vzz_1e21_V_per_m2": 0.64, "asymmetry": 0.52}, "C5": {"Vzz_1e21_V_per_m2": -2.95, "asymmetry": 0.49}, "C6": {"Vzz_1e21_V_per_m2": -0.69, "asymmetry": 0.82}, "C7": {"Vzz_1e21_V_per_m2": 1.96, "asymmetry": 0.96}, "C8": {"Vzz_1e21_V_per_m2": 4.07, "asymmetry": 0.94}, "C9": {"Vzz_1e21_V_per_m2": -4.06, "asymmetry": 0.72}, "C10": {"Vzz_1e21_V_per_m2": 0.72, "asymmetry": 0.21}, "C11": {"Vzz_1e21_V_per_m2": 3.92, "asymmetry": 0.35}, "H1": {"Vzz_1e21_V_per_m2": 2.7, "asymmetry": 0.05, "isotope": "2H", "quadrupole_coupling_size_MHz": 0.186, "highest_NQR_line_MHz": 0.142}, "H2": {"Vzz_1e21_V_per_m2": 3.43, "asymmetry": 0.16, "isotope": "2H", "quadrupole_coupling_size_MHz": 0.237, "highest_NQR_line_MHz": 0.187}, "H3": {"Vzz_1e21_V_per_m2": 2.83, "asymmetry": 0.03, "isotope": "2H", "quadrupole_coupling_size_MHz": 0.196, "highest_NQR_line_MHz": 0.148}, "H4": {"Vzz_1e21_V_per_m2": 2.85, "asymmetry": 0.04, "isotope": "2H", "quadrupole_coupling_size_MHz": 0.197, "highest_NQR_line_MHz": 0.149}, "H5": {"Vzz_1e21_V_per_m2": 2.66, "asymmetry": 0.2, "isotope": "2H", "quadrupole_coupling_size_MHz": 0.184, "highest_NQR_line_MHz": 0.147}, "H6": {"Vzz_1e21_V_per_m2": 2.78, "asymmetry": 0.03, "isotope": "2H", "quadrupole_coupling_size_MHz": 0.192, "highest_NQR_line_MHz": 0.146}, "H7": {"Vzz_1e21_V_per_m2": 2.71, "asymmetry": 0.04, "isotope": "2H", "quadrupole_coupling_size_MHz": 0.187, "highest_NQR_line_MHz": 0.142}, "H8": {"Vzz_1e21_V_per_m2": 2.66, "asymmetry": 0.07, "isotope": "2H", "quadrupole_coupling_size_MHz": 0.184, "highest_NQR_line_MHz": 0.141}, "H9": {"Vzz_1e21_V_per_m2": 2.72, "asymmetry": 0.09, "isotope": "2H", "quadrupole_coupling_size_MHz": 0.188, "highest_NQR_line_MHz": 0.145}, "H10": {"Vzz_1e21_V_per_m2": 2.79, "asymmetry": 0.03, "isotope": "2H", "quadrupole_coupling_size_MHz": 0.192, "highest_NQR_line_MHz": 0.146}, "H11": {"Vzz_1e21_V_per_m2": 2.78, "asymmetry": 0.05, "isotope": "2H", "quadrupole_coupling_size_MHz": 0.192, "highest_NQR_line_MHz": 0.146}, "H12": {"Vzz_1e21_V_per_m2": 2.81, "asymmetry": 0.05, "isotope": "2H", "quadrupole_coupling_size_MHz": 0.194, "highest_NQR_line_MHz": 0.148}, "H13": {"Vzz_1e21_V_per_m2": 2.82, "asymmetry": 0.03, "isotope": "2H", "quadrupole_coupling_size_MHz": 0.195, "highest_NQR_line_MHz": 0.148}, "H14": {"Vzz_1e21_V_per_m2": 2.65, "asymmetry": 0.04, "isotope": "2H", "quadrupole_coupling_size_MHz": 0.183, "highest_NQR_line_MHz": 0.139}, "H15": {"Vzz_1e21_V_per_m2": 2.67, "asymmetry": 0.05, "isotope": "2H", "quadrupole_coupling_size_MHz": 0.184, "highest_NQR_line_MHz": 0.141}, "O1": {"Vzz_1e21_V_per_m2": -14.0, "asymmetry": 0.42, "isotope": "17O", "quadrupole_coupling_size_MHz": 8.68, "highest_NQR_line_MHz": 2.52}, "O2": {"Vzz_1e21_V_per_m2": -16.3, "asymmetry": 0.86, "isotope": "17O", "quadrupole_coupling_size_MHz": 10.1, "highest_NQR_line_MHz": 2.73}, "O3": {"Vzz_1e21_V_per_m2": -18.2, "asymmetry": 0.98, "isotope": "17O", "quadrupole_coupling_size_MHz": 11.2, "highest_NQR_line_MHz": 2.99}, "O4": {"Vzz_1e21_V_per_m2": -13.3, "asymmetry": 0.51, "isotope": "17O", "quadrupole_coupling_size_MHz": 8.21, "highest_NQR_line_MHz": 2.36}, "O5": {"Vzz_1e21_V_per_m2": -18.6, "asymmetry": 0.94, "isotope": "17O", "quadrupole_coupling_size_MHz": 11.5, "highest_NQR_line_MHz": 3.08}, "N1": {"Vzz_1e21_V_per_m2": -5.89, "asymmetry": 0.54, "Vzz_axis": "at 90° to the line to its nearest atom, an H", "isotope": "14N", "quadrupole_coupling_size_MHz": 2.91, "highest_NQR_line_MHz": 2.57}, "N2": {"Vzz_1e21_V_per_m2": -7.58, "asymmetry": 0.16, "Vzz_axis": "at 90° to its shortest bond (to C)", "isotope": "14N", "quadrupole_coupling_size_MHz": 3.75, "highest_NQR_line_MHz": 2.96}, "F": {"Vzz_1e21_V_per_m2": 28.8, "asymmetry": 0.1}}}, "ground_state": {"method": "r²SCAN+rVV10", "program": "dft", "energy_above_hull_meV_per_atom": 236, "magnetic_order": "none"}, "notes_on_the_results": {"notes": ["By Löwdin's projections, N1's p orbital along the axis of Vzz holds 1.55 electrons, and the two across it 1.25 each on average; N2's p orbital along the axis of Vzz holds 1.53 electrons, and the two across it 1.19 each on average. These counts move charge from anions to cations, so they compare only between sites with like neighbours, and to about 0.03 electron. In our tests such counts followed large changes of a gradient, but not always those of about 10%.", "Where the asymmetry is near 1, Vzz's sign and axis say little.", "The remaining notes are on the crystal's structure and ground state.", "Its volume ends 6% smaller than in the measured structure from which it began. The calculation leaves out thermal and zero-point expansion."]}, "run_times": {"this_property": ["r²SCAN+rVV10 single point with electric field gradients (68 atoms, 81 k-points): 69 s on 16 vCPUs (Intel Xeon).", "r²SCAN+rVV10 single point (68 atoms, 81 k-points): 37 s on 16 vCPUs (AMD EPYC).", "Together these used 28 vCPU-minutes."]}}